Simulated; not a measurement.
{"formula": "Mg2In6Sn", "space_group": "P-1", "property": "relaxed structure and formation energy", "method": {"name": "r²SCAN", "program": "dft", "known_error": "On alloys and other crystals with few anions or none in our tests, it missed measured formation enthalpies by 0.05 eV per atom and volumes by 1.5% on average. Its competing phases and elements may have used any of our builds. Put on one zero, their energies agreed within 0.13 meV per atom in nine of ten, but about one magnetic run in fifty ended in another state."}, "notes": ["A learned potential took the relaxation's first steps, and DFT finished it. No distortion of lower symmetry was looked for, except any that an order of spins or orbitals brings, so the crystal may be unstable against one.", "The hull is built from a list of measured and predicted phases of these elements, in the same method. Most of those were relaxed by a learned potential and then loosely by DFT, which in a few left the potential's cell as it was.", "The states at the Fermi level are averaged over about 0.1 eV.", "A label such as In1 counts that element's sites, in the structure's order.", "The formation energy is relative to hcp Mg, tetragonal In and grey Sn.", "Our list of phases has no other structure of this formula, so none was compared.", "r²SCAN puts grey tin, the reference for Sn, about 0.1 eV per atom too far below white tin, the metal (against the real difference in Mehl et al., arXiv:2010.07168). So a metal's formation energy can be about 0.1 eV too high for each Sn atom, as our fit to measured intermetallics also finds, with a wide scatter. That changes its energy above the hull only where elemental Sn is a competing phase."], "values": {"formation_energy_eV_per_atom": -0.047, "energy_above_hull_meV_per_atom": 53, "cohesive_energy_eV_per_atom": 2.39, "band_gap_eV": 0.0, "states_at_fermi_level_per_eV_per_atom": 0.4, "unenhanced_sommerfeld_coefficient_mJ_per_K2_per_mol_of_atoms": 0.94, "density_g_per_cm3": 6.26, "volume_Å3_per_atom": 25.23, "magnetic_order": "none", "formation_energy_with_spin_orbit_eV_per_atom": -0.049, "band_gap_with_spin_orbit_eV": 0.0, "states_at_fermi_level_with_spin_orbit_per_eV_per_atom": 0.4, "dimensions_of_bonding": 3, "is_polar": false, "nearest_neighbours_Å": {"Mg–Sn": 3.03, "In–In": 3.05}, "neighbours": {"Mg": "2 Sn at 3.03 and 3.62 Å, 8 In at 3.07 to 3.31 Å and 2 Mg at 3.25 and 3.52 Å", "In1": "5 In at 3.05 to 3.20 Å, 3 Mg (1 at 3.09, 1 at 3.15 and 1 at 3.27 Å) and 1 Sn at 3.36 Å", "In2": "6 In (5 at 3.05 to 3.20 and 1 at 3.66 Å), 3 Mg (1 at 3.07, 1 at 3.13 and 1 at 3.15 Å) and 1 Sn at 3.26 Å", "In3": "5 In (4 at 3.05 to 3.12 and 1 at 3.66 Å), 2 Sn at 3.22 and 3.28 Å and 2 Mg at 3.23 and 3.31 Å", "Sn": "4 Mg (2 at 3.03 and 2 at 3.62 Å) and 8 In at 3.22 to 3.36 Å [cuboctahedron]"}, "lowest_mixture_of_other_formulas": [{"formula": "In", "space_group": "Cmce", "share_of_atoms": 0.667, "formation_energy_eV_per_atom": -0.019, "lies_below_the_elements_reference": true, "structure_is_by_analogy": true}, {"formula": "Mg2Sn", "space_group": "Fm-3m", "share_of_atoms": 0.333, "formation_energy_eV_per_atom": -0.26, "structure_is_from": "the Materials Project"}], "energy_above_that_mixture_meV_per_atom": 53}, "structure": {"cell": {"a": 4.689, "b": 7.23, "c": 7.065, "alpha": 97.6, "beta": 101.63, "gamma": 100.44}, "sites": [["Mg", "2i", 0.3199, 0.6722, 0.0031], ["In", "2i", 0.1022, 0.2985, 0.6824], ["In", "2i", 0.2961, 0.402, 0.3024], ["In", "2i", 0.3722, 0.9346, 0.6701], ["Sn", "1a", 0, 0, 0]], "relaxed_in": "r²SCAN", "before_relaxation": {"source": "a calculated one from the Alexandria database", "space_group": "P-1", "cell": {"a": 4.618, "b": 7.061, "c": 7.693, "alpha": 94.32, "beta": 100.28, "gamma": 107.25}, "sites": [["Mg", "2i", 0.3382, 0.675, 0.0008], ["In", "2i", 0.0702, 0.2948, 0.6918], ["In", "2i", 0.2787, 0.3869, 0.3094], ["In", "2i", 0.3763, 0.9478, 0.6737], ["Sn", "1a", 0, 0, 0]]}}, "notes_on_the_results": {"notes": ["The values with spin–orbit coupling rest on a further run, with no atom moved. All the others leave it out. The coupling's change in the states at the Fermi level is only rough, above all near a band's edge, since its tetrahedra aren't corrected for the bands' curvature.", "No moments survive from a start with parallel spins."]}, "run_times": {"relaxation_and_ground_state": ["The learned potential PET-MAD, first guess at the structure, which DFT may not use (9 atoms): 15 s on 4 vCPUs (Intel Xeon).", "r²SCAN single point (9 atoms, 56 k-points, spin-polarised): 22 s on 4 vCPUs (AMD EPYC).", "r²SCAN single point, 3 runs (9 atoms): from 7 s (160 k-points, light settings) to 19 s (396 k-points) on 16 vCPUs (AMD EPYC), summing to 38 s.", "r²SCAN relaxation, 2 runs (9 atoms): 21 s (192 k-points, 7 steps) and 74 s (396 k-points, 15 steps) on 16 vCPUs (AMD EPYC).", "r²SCAN single point with band energies (9 atoms, 225 k-points, bands at 588 k-points): 19 s on 16 vCPUs (AMD EPYC).", "r²SCAN single point with density of states (9 atoms, 84 k-points, 672-point k-mesh for the density of states): 15 s on 16 vCPUs (AMD EPYC).", "r²SCAN+SOC single point with density of states (9 atoms, 84 k-points, 672-point k-mesh for the density of states): 41 s on 16 vCPUs (AMD EPYC).", "Together these used 58 vCPU-minutes."]}}